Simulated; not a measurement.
{"formula": "Rh4AuGa3", "space_group": "P4/mmm", "property": "optical response and colour of a metal", "method": {"name": "r²SCAN", "program": "dft", "known_error": "In our tests on 21 metals, its reflectance near 633 nm missed the measured one by 4 percentage points in the median, but by 19 to 28 in copper, TiN and AuAl₂, and in an earlier test by 38 in VN."}, "notes": ["The spectrum is that of independent particles, without local fields or spin–orbit coupling. The free electrons' damping isn't calculated, but taken as 0.1 eV. The transitions between bands are smeared by 0.1 eV, and their lifetimes, which would smooth peaks and dips, are left out.", "A reflectance is a flat surface's at normal incidence, and the colour is that of its mirror reflection in daylight. They and ε are means over polarisations. The film is free-standing and has that mean ε, and the sunlight is AM1.5G. The sphere is far smaller than the wavelength, and a value for a range is a mean over photon energy.", "The lowest plasmon is taken as the first energy at which ε₁ rises through zero with an ε₂ under 2, or under 5 if that zero is sharp. The strongest peak of energy loss can lie far higher. Over 8 eV ε₁ often grazes zero, so the plasmon can be many eV wide, and another zero could have counted. Its energy hasn't been tested against measurement."], "values": {"unscreened_plasma_energy_of_free_electrons_eV": 4.39, "polarisation_of_plasmon_and_onset": "none, as they are those of the mean ε", "lowest_plasmon_eV": 18.2, "interband_onset_eV": null, "reflectance_percent": {"450 nm": 49, "550 nm": 53, "633 nm": 54, "650 nm": 54}, "permittivity_at_633_nm": {"ε1": 1.3, "ε2": 22}, "interband_ε2": {"0.5 eV": 40, "0.75 eV": 35, "1 eV": 23, "1.25 eV": 22, "1.5 eV": 22, "2 eV": 21, "3 eV": 14, "5 eV": 5.6}, "colour_CIELAB": {"L*": 78, "a*": 0, "b*": 3, "C*": 3}, "sunlight_absorbed_by_an_opaque_piece_percent": 45, "daylight_through_a_10_nm_film_percent": 23, "width_of_hyperbolic_range_eV": 0.0, "absorption_of_a_small_sphere_in_water_um2_per_um3": {"400 to 700 nm": 15, "700 to 1350 nm": 5.7}, "mean_interband_ε2_from_800_to_2500_nm": 27}, "structure": {"cell": {"a": 4.244, "c": 6.288}, "sites": [["Rh", "4i", 0, 0.5, 0.2677], ["Au", "1a", 0, 0, 0], ["Ga", "1b", 0, 0, 0.5], ["Ga", "1c", 0.5, 0.5, 0], ["Ga", "1d", 0.5, 0.5, 0.5]], "relaxed_in": "r²SCAN", "starting_structure": "a calculated one from the Alexandria database"}, "ground_state": {"method": "r²SCAN", "program": "dft", "energy_above_hull_meV_per_atom": 50, "magnetic_order": "none"}, "notes_on_the_results": {"notes": ["The mean ε₁ first rises through zero at 1.12 eV, but with an ε₂ of 22 that is too damped to count as a plasmon. The lowest zero that is sharp, or has little loss, is the plasmon at 18.20 eV.", "Up to 8 eV, the mean ε₂ of the transitions between bands has a local peak of 9.6 at 6.7 eV. It is already over 1 at 0.3 eV, the lowest energy that is looked at, so no onset is given. A clear window, in which it stays under 1 just above the plasmon, is looked for only where the plasmon lies under 5 eV.", "At 633 nm, by axis, ε is 2.1 + 22i across c and −0.21 + 23i along c. Depending on the polarisation, it reflects 53% across c and 56% along c, a contrast of 3 points.", "Between 0.5 and 5 eV, a small sphere of it in water absorbs with its most prominent peak at 4.52 eV, where its cross-section for each volume is 53 μm² per μm³ and ε is 0.25 + 6.5i for the polarisation that absorbs most. The sphere's plasmon needs ε₁ near −3.5 and a small ε₂.", "From 3.57 eV to 4.34 eV, ε₁ is negative for one polarisation and positive for another, and that is the widest of several such stretches. But to count as hyperbolic it has to be larger in size than ε₂ in both, and no such range is 0.05 eV wide. Within that stretch it comes nearest at 3.91 eV, where ε is −0.84 + 8.7i across c and 0.85 + 8.7i along c."]}, "run_times": {"this_property": ["r²SCAN single point with independent-particle optics (8 atoms, 490 k-points, 245-point k-mesh for the optics, 120 bands, k·p interpolation between the k-points): 72 s on 4 vCPUs (AMD EPYC)."]}}